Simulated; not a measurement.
{"formula": "Ta3Fe4Ga", "space_group": "R-3m", "property": "orbital make-up of the electronic states", "method": {"name": "r²SCAN, with Löwdin's projections of the states", "program": "our DFT code", "known_error": "In our tests on 61 crystals, our DFT code and VASP agreed within 0.05 eV on a centre and 1 point on a share nine times in ten, but another choice of orbitals often changes a share by 10 to 60% of itself, and typically moves a centre by 0.1 eV, or by 0.3 for an early metal's d and 0.7 for a metal's p."}, "notes": ["Our DFT code projects the states on free atoms' orbitals, made orthogonal by Löwdin's method, and our own script averages over energy, so counts and shares are approximate.", "A shell's centre is the mean energy of the middle 80% of its filled states, over all its element's atoms, and its marks are the means around their 10% and 90% points. Its count includes its share of the bonds, so a formally empty shell has one too.", "Energies are from the Fermi level, and states are counted down to −12 eV, or −17 for Ta 5d, Ga 4s and Ga 4p. A shell may have gaps between its marks, so its centre is a mean and needn't be a level. Weight in a distant band can pull a mark far out, and the centre too.", "Densities of states are of both spins, and are converged to about 5%, except beside narrow peaks and in dips. Those at the Fermi level are averaged over about 0.1 eV, so beside a steep edge they take in its tail.", "The rest of the states lies in shells that aren't named, such as most elements' outer s, or in no orbital, as between the atoms. Most metals' empty p shells aren't projected on, so their neighbours' counts and shares take in part of that weight.", "These states are calculated without spin–orbit coupling, which would split Ta 5d.", "The remaining notes are on the crystal's structure and ground state.", "r²SCAN puts the magnetic metals Cr, Fe and Co too low in energy beside many of their compounds, so one that has been made can seem unstable, most of all where that element is among its competing phases.", "r²SCAN can give a metal moments that are too large, or that the real one lacks, and can choose the wrong order."], "caution": "The crystal's structure or ground state is in some doubt; see the notes after the results.", "values": {"filled_shells": {"Ta 5d": {"electrons_per_atom": 4.0, "centre_eV": -2.88, "lower_mark_eV": -5.0, "upper_mark_eV": -1.0}, "Fe 3d": {"electrons_per_atom": 6.9, "centre_eV": -2.12, "lower_mark_eV": -4.0, "upper_mark_eV": -0.8}, "Ga 4s": {"electrons_per_atom": 1.2, "centre_eV": -7.7, "lower_mark_eV": -9.3, "upper_mark_eV": -3.4}, "Ga 4p": {"electrons_per_atom": 2.7, "centre_eV": -3.67, "lower_mark_eV": -6.2, "upper_mark_eV": -1.0}}, "states_at_the_fermi_level_per_eV_per_atom": 0.4, "mean_states_per_eV_per_atom_in_ranges_from_the_fermi_level": {"−1.5 to 0 eV": 1.01, "−0.3 to 0 eV": 0.45, "0 to 0.3 eV": 0.58, "0 to 1.5 eV": 0.57}, "shares_at_the_fermi_level_percent": {"Fe 3d": 47, "Ta 5d": 37, "Ga 4p": 6, "the rest": 10}, "states_at_the_fermi_level_per_eV_per_atom_of_its_element": {"Ta 5d": 0.39, "Fe 3d": 0.38, "Ga 4s": 0.009, "Ga 4p": 0.18}}, "structure": {"cell": {"a": 4.254, "c": 21.06}, "sites": [["Ta", "3a", 0, 0, 0], ["Ta", "6c", 0, 0, 0.2454], ["Fe", "6c", 0, 0, 0.1228], ["Fe", "6c", 0, 0, 0.3739], ["Ga", "3b", 0, 0, 0.5]], "relaxed_in": "r²SCAN", "starting_structure": "a calculated one from the Alexandria database"}, "ground_state": {"method": "r²SCAN", "program": "our DFT code", "energy_above_hull_meV_per_atom": 77, "magnetic_order": "antiferromagnetic"}, "notes_on_the_results": {"notes": ["Within 1.5 eV of the Fermi level the density of states, per eV and atom and averaged over about 0.1 eV, is highest (1.53) at −1.35 eV. Within 1.5 eV of the Fermi level it is lowest (0.37) at −0.05 eV.", "The remaining notes are on the crystal's structure and ground state.", "In its magnetic order, a distortion strains the crystal by up to 2.1%, which is averaged out in the structure that is given."]}, "run_times": {"this_property": ["Our DFT code, r²SCAN single point with density of states (16 atoms, 200 k-points, 1,500-point k-mesh for the density of states, spin-polarised): 2.1 min on 16 vCPUs (AMD EPYC)."]}}